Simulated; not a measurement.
{"formula": "Ti5Ta2Co2Zn", "space_group": "P4/mbm", "property": "Bader charges", "method": {"name": "r²SCAN, with Bader's analysis of the density", "program": "our DFT code", "known_error": "In our tests on over 100 crystals, our DFT code's and VASP's mean charges of an element differed by 0.01 e in the median, and by about 0.3 e at most, in perchlorates, where our DFT code's match a calculation with all the electrons."}, "notes": ["A Bader charge is not an oxidation state: in a salt it's usually smaller, and in an alloy it also counts how the atoms share the space.", "Our own script averages the atoms' charges, and gives any maximum of the density on a bond between two like atoms of a non-metal or metalloid to those atoms.", "Electrons between the atoms, as in an electride, count as an atom's unless the density has a maximum there.", "The values leave out spin–orbit coupling.", "The remaining notes are on the crystal's structure and ground state.", "r²SCAN puts the magnetic metals Cr, Fe and Co too low in energy beside many of their compounds, so one that has been made can seem unstable, most of all where that element is among its competing phases."], "values": {"mean_charges_e": {"Ti": 1.16, "Ta": -0.28, "Co": -1.94, "Zn": -1.35}, "mean_basin_volumes_Å3": {"Ti": 11.0, "Ta": 22.6, "Co": 17.9, "Zn": 20.0}}, "structure": {"cell": {"a": 10.165, "c": 3.024}, "sites": [["Ti", "2c", 0, 0.5, 0.5], ["Ti", "8j", 0.063, 0.2065, 0.5], ["Ta", "4g", 0.175, 0.675, 0], ["Co", "4g", 0.3717, 0.8717, 0], ["Zn", "2a", 0, 0, 0]], "relaxed_in": "r²SCAN", "starting_structure": "a calculated one from the Alexandria database"}, "ground_state": {"method": "r²SCAN", "program": "our DFT code", "energy_above_hull_meV_per_atom": 102, "magnetic_order": "none"}, "run_times": {"this_property": ["Our DFT code, r²SCAN single point with Bader charges (20 atoms, 288 k-points): 39 s on 16 vCPUs (Intel Xeon)."]}}